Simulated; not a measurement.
{"formula": "CoPtZn6", "space_group": "Fmmm", "property": "orbital make-up of the electronic states", "method": {"name": "r²SCAN, with Löwdin's projections of the states", "program": "our DFT code", "known_error": "In our tests on 61 crystals, our DFT code and VASP agreed within 0.05 eV on a centre and 1 point on a share nine times in ten, but another choice of orbitals often changes a share by 10 to 60% of itself, and typically moves a centre by 0.1 eV, or by 0.3 for an early metal's d and 0.7 for a metal's p."}, "notes": ["Our DFT code projects the states on free atoms' orbitals, made orthogonal by Löwdin's method, and our own script averages over energy, so counts and shares are approximate.", "A shell's centre is the mean energy of the middle 80% of its filled states, over all its element's atoms, and its marks are the means around their 10% and 90% points. Its count includes its share of the bonds, so a formally empty shell has one too.", "In our tests against measurement (in arXiv:1505.05245 and arXiv:2007.11150), r²SCAN put the d states of Zn and Cd 1.6 to 3.2 eV too high.", "Energies are from the Fermi level, and states are counted down to −12 eV, or −17 for Zn 3d. A shell may have gaps between its marks, so its centre is a mean and needn't be a level. Weight in a distant band can pull a mark far out, and the centre too.", "Densities of states are of both spins, and are converged to about 5%, except beside narrow peaks and in dips. Those at the Fermi level are averaged over about 0.1 eV, so beside a steep edge they take in its tail.", "These states are calculated without spin–orbit coupling, which would split Pt 5d.", "The remaining notes are on the crystal's structure and ground state.", "r²SCAN puts the magnetic metals Cr, Fe and Co too low in energy beside many of their compounds, so one that has been made can seem unstable, most of all where that element is among its competing phases.", "r²SCAN can give a metal moments that are too large, or that the real one lacks, and can choose the wrong order."], "caution": "Some of these results are doubtful; see the notes after them.", "structure": {"cell": {"a": 5.752, "b": 6.944, "c": 10.957}, "sites": [["Co", "4a", 0, 0, 0], ["Pt", "4b", 0, 0, 0.5], ["Zn", "8i", 0, 0, 0.2486], ["Zn", "16j", 0.25, 0.25, 0.1209]], "relaxed_in": "r²SCAN", "starting_structure": "a calculated one from the Alexandria database"}, "values": {"filled_shells": {"Co 3d": {"electrons_per_atom": 8.0, "centre_eV": -2.16, "lower_mark_eV": -4.0, "upper_mark_eV": -0.8}, "Pt 5d": {"electrons_per_atom": 9.4, "centre_eV": -3.76, "lower_mark_eV": -6.3, "upper_mark_eV": -2.0}, "Zn 3d": {"electrons_per_atom": 10.0, "centre_eV": -7.78, "lower_mark_eV": -8.4, "upper_mark_eV": -7.2}}, "states_at_the_fermi_level_per_eV_per_atom": 0.27, "mean_states_per_eV_per_atom_in_ranges_from_the_fermi_level": {"−1.5 to 0 eV": 0.46, "−0.3 to 0 eV": 0.3, "0 to 0.3 eV": 0.27, "0 to 1.5 eV": 0.31}, "shares_at_the_fermi_level_percent": {"Co 3d": 19, "Pt 5d": 6, "Zn 3d": 2, "the rest": 73}, "states_at_the_fermi_level_per_eV_per_atom_of_its_element": {"Co 3d": 0.41, "Pt 5d": 0.12, "Zn 3d": 0.008}}, "ground_state": {"method": "r²SCAN", "program": "our DFT code", "energy_above_hull_meV_per_atom": 93, "magnetic_order": "antiferromagnetic"}, "notes_on_the_results": {"notes": ["Within 1.5 eV of the Fermi level the density of states, per eV and atom and averaged over about 0.1 eV, is highest (0.68) at −1.30 eV. Within 1.5 eV of the Fermi level it is lowest (0.25) at the upper end of that range.", "The rest of the states lies in shells that aren't named, such as most elements' outer s, or in no orbital, as between the atoms. At the Fermi level it is so large that the named shells are a poor description. Most metals' empty p shells aren't projected on, so their neighbours' counts and shares take in part of that weight."]}, "run_times": {"this_property": ["Our DFT code, r²SCAN single point with density of states (32 atoms, 108 k-points, 726-point k-mesh for the density of states, spin-polarised): 3.5 min on 16 vCPUs (Intel Xeon)."]}}